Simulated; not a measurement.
{"material": "amorphous Hf₇₀Zr₂₀Al₁₀ oxide", "family": "amorphous high-κ oxides", "design": {"base": "Hf", "second": "Zr", "second_percent": 20, "third": "Al", "third_percent": 10, "fourth": null, "fourth_percent": 0, "nitrogen": 0}, "nominal_atomic_percent": {"Al": 3.39, "Hf": 23.73, "O": 66.1, "Zr": 6.78}, "method": "The learned potential PET-MAD-S 1.6 cooled 6 melts of about 101 atoms (starting temperature 4200 to 4500 K) at 93 to 98 K/ps, with its pressure corrected to DFT's, to 45% of their starting temperature, and then to 300 K in a few ps. r²SCAN+rVV10 then relaxed each glass's atoms and volume at 0 K. Springs kept the hot anions from pairing. So fast a quench leaves more disorder than a real glass has, and the composition may really crystallise or unmix. VASP then calculated the cells in r²SCAN+rVV10 at one k-point, without spin. A cell counts as relaxed if no force is over 0.15 eV/Å. A learned potential proposes how the ions follow a strain or a field, and directions in which it slides are pinned. That can leave one cell's modulus a fifth too high. The moduli are Voigt's averages, an upper bound. Neighbours are counted within 1.32 times the cation's usual distance to its three nearest anions, and their means are over the cations. The mean bond length averages each kind of bond's median. The formation energy is from the elements' crystals and molecules, whose runs had their own cutoff and k-meshes, with no correction. The electrons' responses are plain r²SCAN's. The spectrum is of independent electrons on a finer mesh, with the empty bands raised by HSE06's shift. Tauc's line is fitted where α is 30,000 to 200,000 per cm, and no gap is given where it ends well below the cells' lowest transitions. The index is at 633 nm, from ε∞ in a finite field, with that spectrum's dispersion.", "check_against_measurements": {"summary": "Against measurements on dense films and bulk glasses of oxides and oxynitrides, this method's mean error, and its root-mean-square error in a change, were: density 1% low and 5% (45 cases); Young's modulus 18% low and 21% (29 cases); index 1% high and 3% (34 cases); dielectric constant κ 3% low and 37% (76 cases); Tauc gap 13% low and 23% (31 cases, and 1 with no value). Over amorphous materials of all sorts, they were 1% high and 2% for 50 bond lengths, and 1% high and 13% for 53 coordination numbers. No formation energy or thermal conductivity was compared.", "properties": {"density": {"bar": "met", "least_change_taken_as_resolved": "12%"}, "Young's modulus": {"bar": "missed, with an error in a change of 21% (23% among films), against a bar of 11% and 64% for predicting no change", "least_change_taken_as_resolved": "26%"}, "refractive index": {"bar": "missed, with an error in a change of 4.1% among films, against a bar of 3.5% and 19% for predicting no change", "least_change_taken_as_resolved": "7%"}, "dielectric constant κ": {"bar": "missed, with an error in a change of 37% (45% among films), against a bar of 15% and 90% for predicting no change", "least_change_taken_as_resolved": "57%"}, "Tauc gap": {"bar": "missed, with an error in a change of 23%, against a bar of 9% and 39% for predicting no change", "least_change_taken_as_resolved": "26%"}, "mean bond length": {"bar": "missed, with an error in a change of 2.7% among films, against a bar of 2% and 22% for predicting no change", "least_change_taken_as_resolved": "4%"}, "mean coordination number": {"bar": "missed, with an error in a change of 13% (15% among films), against a bar of 10% and 69% for predicting no change", "least_change_taken_as_resolved": "17%"}}}, "density_g_per_cm3": {"mean": 8.247, "standard_error": 0.113, "cells": 6}, "youngs_modulus_gpa": {"mean": 155.435, "standard_error": 7.842, "cells": 6}, "refractive_index": {"mean": 2.091, "standard_error": 0.016, "cells": 4}, "static_dielectric_constant": {"mean": 19.298, "standard_error": 0.819, "cells": 4}, "tauc_gap_ev": {"mean": 5.406, "standard_error": 0.046, "cells": 4}, "mean_coordination": {"mean": 6.288, "standard_error": 0.078, "cells": 6}, "mean_bond_length_angstrom": {"mean": 2.091, "standard_error": 0.006, "cells": 6}, "formation_energy_ev_per_atom": {"mean": -3.68, "standard_error": 0.013, "cells": 6}, "reuss_lower_bound_on_youngs_modulus_gpa": 143.635, "neighbours": {"Al": {"O": {"number": 4.55, "median_distance_angstrom": 1.796}}, "Hf": {"O": {"number": 6.493, "median_distance_angstrom": 2.11}}, "O": {"Al": {"number": 0.228, "median_distance_angstrom": 1.796}, "Hf": {"number": 2.338, "median_distance_angstrom": 2.11}, "Zr": {"number": 0.658, "median_distance_angstrom": 2.125}}, "Zr": {"O": {"number": 6.415, "median_distance_angstrom": 2.125}}}, "spectrum": {"note": "Near and below the gap it includes the defect states that so fast a quench leaves.", "photon_energy_ev": [4.4, 4.9, 5.4, 5.9, 6.4, 6.9, 7.4, 7.9, 8.4], "epsilon_2": [0.0, 0.0, 0.032, 0.361, 1.257, 2.655, 4.128, 5.012, 5.388]}, "notes_on_the_results": {"remarks": ["HSE06's highest filled and lowest empty levels at Γ, which may be a defect's, lie 5.50, 5.29, 5.29, 5.10 eV apart in the cells. It puts the six levels on each side of the gap 1.13 eV further apart, on average, than r²SCAN does.", "Tauc's line is fitted to the cells' mean r²SCAN spectrum of independent electrons, raised by that much, where α is 30,000 to 200,000 cm⁻¹. α first reaches 10,000 cm⁻¹ at 5.60 eV and 100,000 cm⁻¹ at 6.25 eV.", "The cells' own indices are 2.069, 2.136, 2.084, 2.072, and those cells' mean density is 8.253 g/cm³."]}, "run_times": ["melt and quench on the learned potential PET-MAD-S 1.6 (with VASP's single points, to correct its pressure), 6 runs (98 to 103 atoms): 7,082 to 10,387 s each on 4 vCPUs (AMD EPYC).", "r²SCAN+rVV10 relaxation in VASP, 6 runs (98 to 103 atoms): 401 to 672 s each on 16 vCPUs (AMD EPYC).", "r²SCAN response to a field in VASP, 4 runs (98 to 103 atoms): 1,231 to 1,819 s each on 16 vCPUs (AMD EPYC, Intel Xeon).", "r²SCAN+rVV10 force constants in VASP, 4 runs (98 to 103 atoms): 486 to 955 s each on 16 vCPUs (AMD EPYC, Intel Xeon).", "r²SCAN+rVV10 elastic constants in VASP, 6 runs (98 to 103 atoms): 805 to 2,010 s each on 16 vCPUs (AMD EPYC, Intel Xeon).", "HSE06 levels in VASP, 4 runs (98 to 103 atoms): 216 to 329 s each on 16 vCPUs (AMD EPYC).", "r²SCAN optical spectrum in VASP, 4 runs (98 to 103 atoms): 555 to 1,000 s each on 16 vCPUs (AMD EPYC)."]}